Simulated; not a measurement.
{"material": "amorphous SiO₂/largely crystalline HfO₂ with an oxide layer of Ba", "family": "dipole layers between amorphous silica and largely crystalline hafnia", "design": {"dopant": "Ba", "codopant": null, "share": 50}, "added_cations_1e14_per_cm2": {"Ba": 7.26}, "method": "Learned potentials made this structure. NEP89 quenched the two films, and PET-MAD relaxed them, and then, with every mass set to 25 u, melted the middle of the stack at 5000 K, held it at 3200 K for 4.5 ps, cooled it to 1400 K in 9 ps and then to 100 K, and relaxed it. r²SCAN at 500 eV (PAW, Γ point, dipole correction) then relaxed it for up to 12 steps, towards 0.12 eV/Å. Atoms tagged 0 stayed where the potentials put them, and those tagged 2 moved as one body. The undoped stacks' and crystalline oxides' values were calculated beforehand in the DFT code, with the same PAW files. A threshold shift is the vacuum step of a blank, which is the same stack with a layer of HfO₂, less this stack's.", "check_against_measurements": "This method missed its check: for six elements, differences between mean shifts were 0.32 V off, where 0.25 was allowed and predicting no change gives 0.44. That supports a large change's direction, and not its size. The other quantities are unchecked. No measured shift was compared for Ba.", "limits": "There is no silicon channel, gate metal or fixed charge, and the layer was put at the interface by hand. The potentials have no explicit long-range electrostatics. PET-MAD's energies favour large dipoles more than r²SCAN's do, so it probably exaggerates differences between layers. The slab's free faces can set its gap. The melt's height is fixed by an assumed volume for each oxide, which the added thickness mostly repeats.", "note": "This is one small glass. Its step scatters from glass to glass by 0.6 to 1.2 V, depending on the layer, so only the mean of many is a prediction. A state's shares are as the DFT code divides it among the atoms, and another division would give other shares.", "zero_of_the_shifts": "The blank only adds HfO₂ to HfO₂, which should shift nothing, yet its vacuum step lies 0.26 ± 0.05 V from that of the stack with no layer, for an unknown cause. So the zero of these shifts is unsure by about that much, and those from the blank were mostly more negative than the measured ones.", "threshold_shift_of_all_cells_V": {"mean": -1.329, "standard_error": 0.079, "cells": 126, "mean_from_the_stack_with_no_layer": -1.066}, "r2SCAN": {"vacuum_step_hafnia_less_silica_eV": -0.219, "slab_gap_eV": 3.873, "highest_filled_state_shares": {"O": 0.94, "Si": 0.0, "Hf": 0.06, "Ba": 0.0}, "lowest_empty_state_shares": {"O": 0.6, "Si": 0.39, "Hf": 0.0, "Ba": 0.02}, "threshold_shift_V": -1.048, "largest_force_left_eV_per_angstrom": 0.089, "dopants": {"Ba": {"effective_coordination_number": 5.7, "oxygen_bond_angstrom": 2.719, "share_of_its_oxygens_on_Si": 0.55, "share_of_its_oxygens_on_Hf": 0.52}}, "Si_O_Si_bridges": 44, "oxygens_on_one_Si": 9, "O_O_bonds": 0}, "structure_from_the_learned_potentials": {"cell_angstrom": [10.5, 10.5, 30.0], "elements": "O O Si O O O O O O Si Si O Si Si Si O O O Si O O O Si O O O Si Si O O Si O O O Si O Si O O Si O O O O O Si O Si O Si Si O O Si Si Si O O O O O Si O O O O Si Si O O O O Hf O O Hf Hf O O Hf O O O Hf O O O O O O O O O Hf O O O Hf Hf O O Hf O Hf O O Hf O Hf O Hf O O O Hf O Hf Hf O O O O O Hf Hf O Hf Hf Hf Hf O O O O O O Hf O O O O Hf O O Ba O O Ba Ba O Ba Ba O O Ba O O Ba O Ba", "tags": "0111101110000010111110111110000101101110001000100110001101101110110101012112212111112221121122221122211112222121211112222211211211111122112222221111111111111111", "positions_angstrom": [[4.499, 5.243, 8.219], [1.94, 2.61, 9.92], [4.352, 3.396, 12.217], [2.351, 6.161, 12.415], [9.558, 6.87, 13.975], [5.368, 9.921, 8.049], [5.761, 3.252, 15.957], [5.006, 10.499, 11.912], [8.106, 8.229, 9.948], [0.792, 3.009, 8.87], [7.914, 2.068, 6.595], [8.447, 5.785, 8.729], [2.76, 0.124, 5.855], [0.438, 2.083, 6.085], [7.889, 6.62, 10.044], [2.792, 8.955, 5.442], [8.79, 6.131, 11.331], [6.9, 8.278, 13.146], [9.364, 9.188, 10.588], [4.493, 3.91, 13.754], [2.369, 0.431, 11.604], [0.823, 3.657, 5.7], [3.626, 7.018, 12.037], [6.168, 1.013, 10.028], [9.096, 9.31, 12.2], [7.984, 2.024, 11.452], [1.793, 1.912, 11.41], [3.788, 9.513, 8.242], [1.086, 4.467, 8.151], [6.609, 2.054, 5.59], [2.963, 7.455, 6.272], [3.861, 6.737, 10.412], [4.731, 3.863, 5.965], [5.623, 2.403, 12.223], [4.843, 5.56, 9.835], [4.02, 1.155, 5.436], [8.909, 5.794, 12.987], [9.327, 0.255, 10.06], [4.903, 6.657, 12.958], [8.201, 5.135, 7.272], [9.337, 1.757, 5.842], [6.716, 5.608, 6.703], [8.502, 9.639, 14.892], [8.079, 3.522, 7.299], [2.84, 0.066, 7.474], [6.01, 0.874, 8.465], [4.542, 4.325, 10.877], [5.057, 2.26, 6.123], [9.622, 5.495, 6.501], [9.398, 1.735, 10.744], [6.369, 1.057, 11.66], [3.342, 8.028, 7.749], [1.396, 0.926, 5.395], [5.08, 5.308, 6.69], [3.618, 9.94, 11.364], [4.257, 3.191, 15.234], [7.493, 1.018, 7.786], [7.289, 5.605, 13.403], [9.652, 4.395, 13.196], [1.676, 6.366, 6.289], [6.34, 6.129, 10.08], [6.315, 6.885, 13.739], [9.864, 2.924, 9.656], [4.261, 6.503, 5.892], [3.543, 9.55, 9.816], [0.218, 8.481, 10.207], [0.707, 5.04, 6.639], [7.998, 9.49, 13.38], [0.707, 1.94, 7.667], [0.212, 1.837, 11.779], [5.08, 1.998, 7.736], [6.12, 7.08, 15.311], [9.032, 4.746, 23.066], [5.079, 2.237, 20.666], [0.72, 5.808, 18.242], [3.781, 2.16, 24.172], [7.281, 2.16, 24.174], [7.644, 5.27, 18.612], [5.53, 6.109, 24.547], [2.118, 7.297, 18.044], [2.774, 7.361, 16.216], [0.589, 8.622, 18.06], [6.917, 2.304, 18.554], [0.315, 9.059, 20.02], [0.277, 8.883, 22.79], [9.033, 3.304, 24.596], [3.78, 8.882, 22.787], [4.111, 3.13, 18.307], [3.105, 4.108, 15.87], [3.784, 6.16, 22.588], [5.213, 5.035, 20.893], [1.709, 7.402, 20.299], [7.275, 8.881, 22.789], [9.025, 9.995, 23.073], [7.278, 6.162, 22.588], [9.026, 0.86, 24.546], [2.308, 2.234, 20.372], [0.375, 5.66, 20.25], [5.528, 9.998, 23.076], [7.285, 3.632, 22.78], [2.03, 3.302, 24.59], [0.161, 1.664, 20.6], [3.482, 5.657, 19.012], [3.782, 3.781, 20.157], [9.468, 7.432, 20.111], [0.281, 6.163, 22.587], [5.533, 4.748, 23.065], [5.529, 0.864, 24.553], [0.277, 7.405, 24.176], [9.453, 10.191, 21.007], [3.779, 7.406, 24.176], [5.396, 10.168, 20.932], [9.025, 8.55, 24.601], [0.118, 3.552, 19.584], [5.283, 1.681, 17.424], [2.135, 4.85, 21.007], [7.618, 6.595, 20.158], [0.279, 2.159, 24.17], [2.028, 6.106, 24.543], [3.783, 3.63, 22.778], [2.029, 0.86, 24.543], [0.277, 0.912, 22.587], [5.81, 7.575, 20.532], [6.898, 1.297, 20.509], [7.275, 7.406, 24.177], [8.68, 2.245, 20.492], [8.635, 3.555, 18.851], [2.028, 9.994, 23.071], [5.77, 9.155, 18.952], [3.932, 6.832, 20.557], [1.952, 10.067, 20.955], [8.952, 5.04, 20.872], [0.318, 0.609, 18.997], [6.006, 10.282, 17.012], [3.786, 0.912, 22.589], [2.028, 8.549, 24.599], [3.606, 0.674, 20.476], [7.357, 10.312, 19.359], [7.276, 0.912, 22.59], [0.281, 3.632, 22.776], [5.526, 8.553, 24.605], [2.032, 4.746, 23.065], [9.029, 6.108, 24.545], [5.531, 3.306, 24.591], [7.848, 2.876, 14.052], [7.084, 7.764, 18.376], [7.136, 0.363, 13.001], [8.791, 7.356, 16.438], [1.537, 2.818, 17.536], [3.978, 1.601, 15.618], [8.749, 0.33, 17.268], [4.433, 9.295, 15.158], [9.314, 2.898, 17.134], [3.872, 8.198, 18.907], [1.435, 5.626, 14.599], [4.186, 0.406, 18.613], [3.321, 8.606, 12.264], [5.285, 5.559, 17.21], [2.812, 2.845, 12.267], [0.928, 6.268, 10.288]]}, "structure_after_r2SCAN": {"cell_angstrom": [10.5, 10.5, 30.0], "elements": "O O Si O O O O O O Si Si O Si Si Si O O O Si O O O Si O O O Si Si O O Si O O O Si O Si O O Si O O O O O Si O Si O Si Si O O Si Si Si O O O O O Si O O O O Si Si O O O O Hf O O Hf Hf O O Hf O O O Hf O O O O O O O O O Hf O O O Hf Hf O O Hf O Hf O O Hf O Hf O Hf O O O Hf O Hf Hf O O O O O Hf Hf O Hf Hf Hf Hf O O O O O O Hf O O O O Hf O O Ba O O Ba Ba O Ba Ba O O Ba O O Ba O Ba", "tags": "0111101110000010111110111110000101101110001000100110001101101110110101012112212111112221121122221122211112222121211112222211211211111122112222221111111111111111", "positions_angstrom": [[4.499, 5.243, 8.219], [1.935, 2.598, 9.903], [4.301, 3.516, 12.108], [2.256, 6.252, 12.322], [9.349, 7.152, 13.86], [5.368, 9.921, 8.049], [5.4, 3.709, 15.829], [4.843, 10.712, 11.936], [8.116, 8.313, 9.88], [0.792, 3.009, 8.87], [7.914, 2.068, 6.595], [8.447, 5.785, 8.729], [2.76, 0.124, 5.855], [0.438, 2.083, 6.085], [7.835, 6.712, 9.979], [2.792, 8.955, 5.442], [8.647, 6.21, 11.306], [6.83, 8.399, 12.931], [9.362, 9.264, 10.571], [4.39, 4.211, 13.55], [2.215, 0.431, 11.57], [0.823, 3.657, 5.7], [3.526, 7.1, 11.92], [6.145, 1.003, 10.03], [9.028, 9.5, 12.156], [7.953, 2.072, 11.413], [1.747, 1.947, 11.404], [3.788, 9.513, 8.242], [1.086, 4.467, 8.151], [6.609, 2.054, 5.59], [2.963, 7.455, 6.272], [3.755, 6.816, 10.3], [4.731, 3.863, 5.965], [5.61, 2.574, 12.165], [4.791, 5.667, 9.783], [4.02, 1.155, 5.436], [8.75, 5.974, 12.973], [9.394, 0.328, 10.015], [4.865, 6.73, 12.714], [8.201, 5.135, 7.272], [9.337, 1.757, 5.842], [6.716, 5.608, 6.703], [8.317, 9.742, 14.84], [8.079, 3.522, 7.299], [2.84, 0.066, 7.474], [6.01, 0.874, 8.465], [4.48, 4.4, 10.756], [5.057, 2.26, 6.123], [9.622, 5.495, 6.501], [9.378, 1.794, 10.738], [6.308, 1.185, 11.651], [3.342, 8.028, 7.749], [1.396, 0.926, 5.395], [5.08, 5.308, 6.69], [3.532, 10.027, 11.344], [3.954, 3.61, 15.012], [7.493, 1.018, 7.786], [7.154, 5.771, 13.431], [9.526, 4.608, 13.24], [1.676, 6.366, 6.289], [6.274, 6.282, 9.979], [6.168, 7.082, 13.605], [9.858, 2.977, 9.642], [4.261, 6.503, 5.892], [3.533, 9.617, 9.805], [0.201, 8.484, 10.286], [0.707, 5.04, 6.639], [7.892, 9.602, 13.308], [0.707, 1.94, 7.667], [0.171, 1.957, 11.795], [5.08, 1.998, 7.736], [5.848, 7.425, 15.124], [8.519, 5.3, 22.806], [4.566, 2.764, 20.395], [0.267, 6.386, 17.93], [3.267, 2.713, 23.912], [6.767, 2.714, 23.914], [7.262, 5.773, 18.313], [5.016, 6.662, 24.287], [1.712, 7.878, 17.842], [2.54, 7.902, 16.076], [0.144, 9.173, 17.812], [6.43, 2.82, 18.348], [-0.169, 9.584, 19.787], [-0.237, 9.436, 22.53], [8.52, 3.858, 24.336], [3.267, 9.435, 22.527], [3.603, 3.652, 18.047], [2.764, 4.537, 15.54], [3.271, 6.714, 22.328], [4.706, 5.566, 20.635], [1.198, 7.924, 20.05], [6.761, 9.434, 22.529], [8.512, 10.548, 22.814], [6.765, 6.716, 22.328], [8.512, 1.414, 24.286], [1.815, 2.762, 20.102], [-0.117, 6.178, 19.948], [5.015, 10.552, 22.816], [6.771, 4.185, 22.52], [1.516, 3.855, 24.33], [-0.311, 2.201, 20.336], [2.998, 6.238, 18.759], [3.27, 4.308, 19.89], [8.986, 7.944, 19.797], [-0.233, 6.716, 22.327], [5.02, 5.302, 22.805], [5.016, 1.417, 24.293], [-0.236, 7.959, 23.916], [8.968, 10.723, 20.736], [3.265, 7.96, 23.916], [4.891, 10.704, 20.69], [8.511, 9.104, 24.341], [-0.366, 4.075, 19.242], [4.825, 2.161, 17.222], [1.625, 5.387, 20.735], [7.147, 7.093, 19.904], [-0.235, 2.712, 23.91], [1.515, 6.66, 24.283], [3.269, 4.184, 22.518], [1.515, 1.413, 24.283], [-0.237, 1.465, 22.327], [5.347, 8.086, 20.279], [6.409, 1.85, 20.274], [6.762, 7.959, 23.918], [8.212, 2.778, 20.23], [8.162, 4.004, 18.526], [1.515, 10.547, 22.811], [5.308, 9.655, 18.749], [3.454, 7.368, 20.336], [1.434, 10.623, 20.702], [8.47, 5.573, 20.627], [-0.162, 1.143, 18.732], [5.591, 10.785, 16.809], [3.273, 1.465, 22.329], [1.515, 9.103, 24.339], [3.11, 1.189, 20.212], [6.857, 10.835, 19.162], [6.762, 1.465, 22.33], [-0.233, 4.185, 22.516], [5.012, 9.106, 24.345], [1.519, 5.299, 22.805], [8.516, 6.662, 24.285], [5.018, 3.86, 24.331], [7.653, 3.142, 14.112], [6.631, 8.276, 18.141], [7.01, 0.478, 12.987], [8.517, 7.577, 16.441], [1.092, 3.179, 17.212], [3.639, 2.035, 15.386], [8.314, 0.637, 17.091], [4.274, 9.738, 14.876], [8.801, 3.311, 16.799], [3.356, 8.815, 18.802], [1.194, 6.254, 14.55], [3.672, 0.92, 18.35], [3.269, 8.682, 12.224], [4.832, 6.029, 16.995], [2.817, 2.845, 12.215], [0.751, 6.198, 10.32]]}, "run_times": ["melt and quench of 2 cells with the learned potential PET-MAD, 64 runs (160 atoms): 2,282 to 7,462 s each on 4 vCPUs (AMD EPYC, Intel Xeon).", "r²SCAN relaxation, 126 runs (160 atoms): 100 to 864 s each on 16 vCPUs (AMD EPYC, Intel Xeon).", "HSE06 single point, 4 runs (160 atoms): 441 to 710 s each on 16 vCPUs (AMD EPYC, Intel Xeon)."]}